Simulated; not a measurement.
{"formula": "BaGd2Te4", "space_group": "Pnma", "property": "lattice thermal conductivity", "of": {"temperature_K": 300}, "method": {"name": "the phonons' Boltzmann equation with three-phonon, four-phonon and isotope scattering but none by spins, and wave-like tunnelling between branches, on forces from r²SCAN+rVV10", "program": "The DFT code, phono3py 4.13 and FourPhonon 1.3, with our own scripts for the force constants", "known_error": "In our test of r²SCAN near 300 K on 44 crystals that are bonded in three dimensions, it lay typically 13% above single crystals' measured values and 50% above polycrystals', and one in ten was off by a factor of 2. None of those was a metal or a magnet, or held hydrogen."}, "notes": ["The conductivity is a mean over directions, for the perfect lattice as it is at 0 K, whether or not that survives to this temperature.", "The force constants were fitted to the forces in 50 randomly displaced supercells, with Born charges found by perturbation theory with PBEsol, on the crystal as relaxed in that.", "The forces are those of the antiferromagnetic state that was calculated, at 0 K. Heat that the spins carry is left out, and so is their scattering of phonons. That scattering would lower the lattice's part, above all where the spins are disordered. In our test at 300 K, MnF₂, MnO and MnTe, and NiO and Fe₂O₃ with a U, came out at 0.7 to 1.4 times their measured conductivities, but Cr₂O₃ at 3.4 times.", "The strongest bonds set the cubic forces' share, which says little of a loosely held atom.", "The carriers' medians are weighted by the heat that each mode carries, and that of the free path needn't be the product of the other two. These medians follow whichever modes still carry the heat, so more scattering can raise them.", "The carriers' speed along a direction is only its part that way, and the figures that name no direction are of the mean.", "Branches are counted from the lowest at each wavevector.", "The phonons' mesh has 195 wavevectors, and a listed mode's share of the heat is that of all its equivalent wavevectors together. The modes nearest Γ also stand for the longer waves that the mesh misses, so their shares, and those of the lowest frequencies, depend on the mesh.", "Tunnelling between branches is in the conductivity, and is left out of the shares of the heat and of the medians.", "An element's sites are numbered in the order in which the structure lists them.", "The heat capacity and the diffusivity too are the vibrations' alone.", "Wavevectors q are in the reciprocal axes of the conventional cell.", "The values leave out spin–orbit coupling.", "The remaining notes are on the crystal's structure and ground state.", "Without spin–orbit coupling, a narrow gap in r²SCAN+rVV10 of a compound of Sb, Te, Hg or Tl can be too wide as well as too narrow.", "With spin–orbit coupling a gap in r²SCAN+rVV10 is usually too narrow, so it needn't be nearer the real one than the gap without.", "r²SCAN+rVV10 can choose the wrong magnetic order, or give one to a crystal that really has none."], "caution": "The crystal's structure or ground state is in some doubt; see the notes after the results.", "structure": {"cell": {"a": 13.74, "b": 4.492, "c": 16.298}, "sites": [["Ba", "4c", 0.2396, 0.25, 0.1683], ["Gd", "4c", 0.0616, 0.25, 0.3908], ["Gd", "4c", 0.081, 0.25, 0.9031], ["Te", "4c", 0.0901, 0.25, 0.5777], ["Te", "4c", 0.2944, 0.25, 0.8355], ["Te", "4c", 0.3708, 0.25, 0.5288], ["Te", "4c", 0.4742, 0.25, 0.2838]], "relaxed_in": "r²SCAN+rVV10", "starting_structure": "a measured one from the Crystallography Open Database"}, "values": {"conductivity_W_per_m_K": 1.5, "conductivity_by_axis_W_per_m_K": {"a": 0.95, "b": 2.3, "c": 1.2}, "isotopically_pure_conductivity_W_per_m_K": 1.5, "conductivity_in_100_nm_grains_W_per_m_K": 1.1, "conductivity_by_axis_within_one_100_nm_grain_W_per_m_K": {"a": 0.72, "b": 1.8, "c": 0.83}, "frequency_below_which_heat_is_carried_in_100_nm_grains_cm-1": {"50%": 38, "90%": 90}, "percent_of_heat_by_the_lowest_three_branches_in_100_nm_grains": 35, "lattice_thermal_diffusivity_mm2_per_s": 1.3, "isochoric_heat_capacity_MJ_per_m3_K": 1.13, "heat_carriers": {"median_free_path_nm": 26, "median_speed_km_per_s": 1.5, "median_lifetime_ps": 14, "percent_of_heat_capacity_that_carries_half_the_heat": 1.3}, "heat_carriers_along_the_best_direction": {"median_speed_km_per_s": 1.0, "median_lifetime_ps": 12, "percent_of_heat_capacity_that_carries_half_the_heat": 1.7}, "heat_carriers_along_the_worst_direction": {"median_speed_km_per_s": 0.98, "median_lifetime_ps": 16, "percent_of_heat_capacity_that_carries_half_the_heat": 0.53}, "frequency_below_which_heat_is_carried_cm-1": {"50%": 31, "90%": 81}, "percent_of_heat_by_frequency_cm-1": {"0 to 20": 26, "20 to 40": 38, "40 to 60": 19, "60 to 80": 7, "80 to 100": 5, "100 to 120": 2, "over 120": 3}, "percent_of_heat_by_branch": {"1": 16, "2": 16, "3": 13, "4": 7, "5": 8, "6": 5, "7 to 84": 36}, "modes_that_carry_the_most_heat": [{"branch": 3, "at": "q = (0, 1/13, 0)", "equivalent_wavevectors": 2, "frequency_cm-1": 19, "speed_km_per_s": 3.3, "lifetime_ps": 75, "percent_of_heat": 4.7}, {"branch": 4, "at": "q = (0, 0, 1/3)", "equivalent_wavevectors": 2, "frequency_cm-1": 23, "speed_km_per_s": 3.2, "lifetime_ps": 37, "percent_of_heat": 2.9}, {"branch": 2, "at": "q = (0, 1/13, 1/3)", "equivalent_wavevectors": 4, "frequency_cm-1": 16, "speed_km_per_s": 1.7, "lifetime_ps": 84, "percent_of_heat": 2.6}, {"branch": 5, "at": "q = (1/5, 0, 1/3)", "equivalent_wavevectors": 4, "frequency_cm-1": 27, "speed_km_per_s": 3.0, "lifetime_ps": 26, "percent_of_heat": 2.6}, {"branch": 3, "at": "q = (1/5, 1/13, 0)", "equivalent_wavevectors": 4, "frequency_cm-1": 25, "speed_km_per_s": 3.1, "lifetime_ps": 26, "percent_of_heat": 2.4}, {"branch": 5, "at": "q = (0, 1/13, 1/3)", "equivalent_wavevectors": 4, "frequency_cm-1": 31, "speed_km_per_s": 3.1, "lifetime_ps": 21, "percent_of_heat": 2.3}, {"branch": 1, "at": "q = (1/5, 1/13, 1/3)", "equivalent_wavevectors": 8, "frequency_cm-1": 17, "speed_km_per_s": 1.7, "lifetime_ps": 41, "percent_of_heat": 2.2}, {"branch": 6, "at": "q = (1/5, 1/13, 1/3)", "equivalent_wavevectors": 8, "frequency_cm-1": 33, "speed_km_per_s": 2.6, "lifetime_ps": 16, "percent_of_heat": 2.0}], "heat_capacity_weighted_anharmonic_linewidth_percent_of_frequency": 1.3, "cubic_forces_at_classical_thermal_displacements_percent_of_harmonic": 20, "four_phonon_percent_of_heat_carrying_phonons_scattering": 7, "tunnelling_percent_of_conductivity": 11}, "ground_state": {"method": "r²SCAN+rVV10", "program": "dft", "energy_above_hull_meV_per_atom": 0, "magnetic_order": "antiferromagnetic", "kind_of_order_is_decided_in_this_method": false}, "notes_on_the_results": {"notes": ["The conductivity would be 8% higher without four-phonon scattering, and 1% lower in the relaxation-time approximation.", "Our own correction for the longest sound waves, which phono3py's mesh samples poorly, gives 12% of the conductivity.", "The grains' walls are taken to scatter every phonon. The conductivity in grains includes 0.16 W/(m K) of tunnelling, which was calculated again with the walls' scattering added to the modes' widths. The values by axis within one grain include tunnelling.", "Tunnelling isn't calculated again for the mean values without four-phonon scattering and with one isotope of each element, but is held at 0.16 W/(m K).", "By the fitted force constants, the lowest optical mode at Γ is 26 cm⁻¹, moving the atoms mostly along a, with 52% of its kinetic energy on Te (17% on Te4 and 14% on Te2), 36% on Gd (24% on Gd1 and 13% on Gd2) and 11% on Ba; and the lowest mode of the waves that double the cell, at q = (0, 0, 1/2), is 15 cm⁻¹, moving the atoms mostly along a, with 53% of its kinetic energy on Te (14% on Te1 and 14% on Te4), 34% on Gd (18% on Gd1 and 15% on Gd2) and 13% on Ba. Under 40 cm⁻¹ the fit can be off by tens of cm⁻¹, and can hide a weak instability. A mode can be low because its atoms are heavy, so these shares needn't show which atom is held most loosely.", "A separate calculation of its harmonic spectrum, by frozen waves, found no imaginary mode at its own wavevectors.", "The remaining notes are on the crystal's structure and ground state.", "The magnetic order is undecided, since the lowest states are too close to rank with confidence.", "The gap depends on the order: in r²SCAN+rVV10 and on the same k-points, another state, with a net moment of 3.5 μB per formula unit, has a gap that is 0.06 eV narrower.", "The ground state's band edges weren't searched for again with spin–orbit coupling, so its gap with that may be too wide."]}, "run_times": {"this_property": ["Drawing of randomly displaced supercells: 2 s on 4 vCPUs (Intel Xeon).", "r²SCAN+rVV10 single point, 52 runs (spin-polarised): from 65 s (112 atoms, 2 k-points) to 5.4 min (140 atoms, 2 k-points) on 16 vCPUs, summing to 2.3 h.", "r²SCAN+rVV10 single point, 2 runs (140 atoms, 2×2×2 k-mesh, spin-polarised): 7.0 to 14 min each on 32 vCPUs (Intel Xeon).", "PBEsol single point (28 atoms, 12 k-points, spin-polarised): 77 s on 4 vCPUs (Intel Xeon).", "PBEsol single point, 2 runs (28 atoms, spin-polarised): 44 s (48 k-points) and 57 s (60 k-points) on 16 vCPUs.", "PBEsol relaxation (28 atoms, 24 k-points, spin-polarised, 7 steps): 2.9 min on 16 vCPUs (Intel Xeon).", "PBEsol single point with band energies, 2 runs (28 atoms, 60 k-points, spin-polarised): 2.4 min (bands at 17 k-points) and 4.0 min (bands at 52 k-points) on 16 vCPUs (Intel Xeon).", "PBEsol DFPT permittivity and Born charges with their ground state (28 atoms, 60 k-points, further k-points of its own for the field's response, spin-polarised): 16 min on 16 vCPUs (Intel Xeon).", "phono3py and FourPhonon, phonon Boltzmann transport with three-phonon scattering and randomly sampled four-phonon processes, after a fit of force constants to given forces (28 atoms, 195 three-phonon q-points): 5.5 min on 16 vCPUs (AMD EPYC).", "Together these used 57 vCPU-hours."]}}